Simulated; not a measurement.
{"material": "amorphous SiO₂/largely crystalline HfO₂ with an oxide layer of 50% Pa and 50% Ti, at 3.6×10¹⁴ cations/cm²", "family": "thinner and thicker dipole layers between amorphous silica and largely crystalline hafnia", "design": {"dopant": "Pa", "codopant": "Ti", "share": 50, "cations": 4}, "added_cations_1e14_per_cm2": {"Pa": 1.81, "Ti": 1.81}, "method": "Learned potentials made this structure. NEP89 quenched the two films, and PET-MAD relaxed them, and then, with every mass set to 25 u, melted the middle of the stack at 5000 K, held it at 3200 K for 4.5 ps, cooled it to 1400 K in 9 ps and then to 100 K, and relaxed it. r²SCAN at 500 eV (PAW, Γ point, dipole correction) then relaxed it for up to 12 steps, towards 0.12 eV/Å. Atoms tagged 0 stayed where the potentials put them, and those tagged 2 moved as one body. The undoped stacks' and crystalline oxides' values were calculated beforehand in the DFT code, with the same PAW files. A threshold shift is the vacuum step of a blank, which is the same stack with a layer of HfO₂, less this stack's. The blank's layer has as many cations as this one. What HSE06 adds to the blank is taken from a blank with eight. No cell was tested for whether bonds still join the silica to the hafnia.", "check_against_measurements": "At this dose the method failed its check. With La, Al and Y, mean shifts from the blank were 0.165 V off, where predicting no shift gives 0.166, though the three came out in the measured order. From the stack with no layer, which wasn't the check's zero, they were 0.05 V off. The measured values were interpolated or scaled from other doses, and the other elements and quantities are unchecked at this one. No measured shift was compared for Pa. Measured with Ti alone, in other stacks: about +0.25 V for 1 nm of its oxide (Maeng et al., Applied Physics Letters 96, 082905, 2010).", "limits": "There is no silicon channel, gate metal or fixed charge, and the layer was put at the interface by hand. The potentials have no explicit long-range electrostatics. PET-MAD's energies favour large dipoles more than r²SCAN's do, so it probably exaggerates differences between layers. The slab's free faces can set its gap. The melt's height is fixed by an assumed volume for each oxide, which the added thickness mostly repeats.", "note": "This is one small glass. Its step scatters from glass to glass by 0.6 to 1.2 V, depending on the layer, so only the mean of many is a prediction. A state's shares are as the DFT code divides it among the atoms, and another division would give other shares.", "zero_of_the_shifts": "The blank only adds HfO₂ to HfO₂, which should shift nothing, yet its vacuum step lies 0.21 ± 0.05 V from that of the stack with no layer, for an unknown cause. So the zero of these shifts is unsure by about that much, and those from the blank were mostly more negative than the measured ones. This layer's mean shift is negative from the blank and positive from the stack with no layer, so the calculation doesn't show which way it moves a threshold.", "threshold_shift_of_all_cells_V": {"mean": -0.113, "standard_error": 0.058, "cells": 128, "mean_from_the_stack_with_no_layer": 0.1}, "r2SCAN": {"vacuum_step_hafnia_less_silica_eV": -2.118, "slab_gap_eV": 2.501, "highest_filled_state_shares": {"O": 0.93, "Si": 0.03, "Hf": 0.0, "Pa": 0.01, "Ti": 0.03}, "lowest_empty_state_shares": {"O": 0.1, "Si": 0.0, "Hf": 0.01, "Pa": 0.84, "Ti": 0.05}, "threshold_shift_V": 0.999, "largest_force_left_eV_per_angstrom": 0.12, "dopants": {"Pa": {"effective_coordination_number": 4.77, "oxygen_bond_angstrom": 2.141, "share_of_its_oxygens_on_Si": 0.0, "share_of_its_oxygens_on_Hf": 0.7}, "Ti": {"effective_coordination_number": 4.19, "oxygen_bond_angstrom": 1.843, "share_of_its_oxygens_on_Si": 0.11, "share_of_its_oxygens_on_Hf": 0.56}}, "Si_O_Si_bridges": 48, "oxygens_on_one_Si": 1, "O_O_bonds": 0}, "HSE06_on_that_structure": {"vacuum_step_hafnia_less_silica_eV": -2.174, "slab_gap_eV": 4.026}, "structure_from_the_learned_potentials": {"cell_angstrom": [10.5, 10.5, 28.0], "elements": "O O O O Si O O Si O O O Si O O Si O O Si O O O O O O O O O O Si O Si O Si O O Si O Si O O O O Si O Si O O Si O O Si Si Si O O Si O O O O O Si Si O Si Si O Si Si Si O O O O O O O O O O O Hf Hf O Hf Hf O O O O O O O O O O O O O Hf O Hf O Hf O O O Hf O O O O Hf O O O O O Hf O Hf O Hf Hf Hf Hf Hf Hf Hf Hf O O O Hf Hf O O Hf O O O Hf O Hf O Pa Pa O O Ti O O O O Ti O O", "tags": "1011110101001111001100110100100110001000100101010101011100000001010010011121111122212121112221212222221212111222111122121121111121221222222211121111111111111", "positions_angstrom": [[1.318, 1.941, 9.93], [8.316, 8.392, 5.465], [5.074, 4.02, 11.658], [1.552, 0.37, 11.997], [1.548, 1.938, 11.55], [8.884, 4.717, 12.256], [6.318, 6.711, 5.286], [4.539, 2.55, 11.51], [1.421, 1.264, 5.54], [6.598, 0.528, 10.145], [6.534, 1.057, 5.965], [5.37, 5.598, 5.978], [4.117, 9.839, 10.233], [4.252, 5.284, 9.735], [8.605, 8.9, 11.534], [0.263, 2.792, 12.124], [9.181, 1.003, 5.606], [1.27, 0.757, 8.837], [7.78, 10.122, 12.238], [8.2, 2.14, 11.702], [0.269, 9.429, 5.741], [5.67, 9.144, 5.773], [8.347, 7.457, 12.241], [3.253, 7.574, 8.9], [2.613, 5.385, 7.581], [6.658, 5.744, 11.202], [7.86, 4.992, 8.142], [8.038, 2.604, 7.323], [4.993, 5.672, 11.206], [3.978, 0.631, 5.741], [2.709, 4.539, 6.197], [9.075, 6.159, 10.099], [3.732, 8.266, 10.293], [3.137, 3.019, 6.494], [5.168, 0.045, 8.039], [8.206, 8.943, 8.365], [1.109, 9.849, 9.644], [0.126, 0.5, 6.124], [1.202, 4.577, 5.605], [2.591, 0.856, 7.91], [2.979, 2.498, 12.038], [9.595, 8.329, 7.787], [6.825, 8.054, 6.048], [4.94, 7.429, 10.88], [2.78, 1.459, 6.409], [4.457, 1.923, 9.98], [8.992, 4.563, 5.803], [8.188, 6.011, 11.479], [10.44, 6.802, 5.812], [5.646, 1.544, 12.285], [10.389, 5.257, 6.286], [1.207, 9.497, 11.23], [3.793, 6.082, 8.422], [10.228, 9.095, 11.844], [9.442, 3.625, 9.921], [7.051, 0.988, 11.641], [3.939, 5.173, 5.309], [8.042, 10.459, 7.8], [7.034, 8.044, 7.677], [0.086, 0.824, 7.736], [4.993, 6.322, 7.379], [9.786, 8.22, 6.171], [7.77, 4.099, 6.793], [8.286, 8.89, 9.961], [9.235, 4.966, 9.012], [5.071, 0.476, 9.575], [6.305, 4.276, 6.134], [5.329, 0.082, 6.416], [9.316, 3.306, 11.52], [7.97, 1.132, 6.688], [10.423, 5.112, 7.92], [2.375, 8.313, 11.349], [7.508, 5.298, 16.968], [1.894, 3.513, 18.769], [5.697, 7.05, 22.659], [7.1, 3.562, 18.762], [0.832, 0.74, 14.573], [9.833, 3.497, 18.99], [4.574, 0.033, 19.041], [4.555, 1.789, 17.069], [8.459, 1.799, 20.897], [1.739, 8.796, 22.286], [4.326, 0.047, 21.186], [1.963, 3.542, 15.221], [9.573, 3.549, 21.186], [5.986, 5.297, 18.52], [5.738, 5.293, 20.703], [4.566, 3.538, 19.001], [7.441, 8.715, 17.039], [7.142, 6.998, 18.814], [8.139, 7.045, 22.712], [2.887, 0.046, 22.71], [3.21, 5.297, 20.898], [2.065, 5.314, 17.043], [0.446, 7.048, 22.658], [9.821, 3.514, 15.332], [5.697, 3.546, 22.661], [0.489, 8.795, 20.701], [2.887, 3.546, 22.714], [1.739, 5.296, 22.286], [8.138, 0.046, 22.71], [6.991, 8.795, 22.287], [2.089, 8.918, 16.905], [1.74, 1.794, 22.286], [1.918, 7.1, 18.721], [0.488, 5.297, 20.7], [9.862, 7.066, 19.021], [0.787, 8.819, 18.592], [4.601, 7.042, 18.952], [3.21, 1.798, 20.897], [8.461, 8.796, 20.897], [8.459, 5.297, 20.896], [8.618, 7.044, 17.353], [1.921, 0.044, 18.892], [1.661, 8.615, 13.858], [9.961, 8.844, 17.095], [8.138, 3.548, 22.713], [5.737, 1.788, 20.704], [3.325, 7.089, 17.165], [0.487, 1.788, 20.702], [3.335, 3.559, 17.315], [7.055, 0.033, 18.744], [6.99, 1.795, 22.288], [5.995, 8.735, 18.549], [3.367, 0.017, 17.439], [0.81, 5.325, 18.666], [0.753, 1.748, 18.663], [8.614, 3.55, 17.295], [4.324, 3.548, 21.19], [8.532, 0.006, 17.294], [2.887, 7.046, 22.711], [5.738, 8.794, 20.703], [9.829, 0.065, 19.021], [9.576, 0.047, 21.184], [6.99, 5.296, 22.288], [3.21, 8.796, 20.896], [0.447, 3.548, 22.656], [4.325, 7.048, 21.187], [5.697, 0.048, 22.659], [0.446, 0.047, 22.658], [7.494, 1.826, 17.009], [6.01, 1.816, 18.533], [4.574, 5.248, 17.041], [9.576, 7.047, 21.184], [2.864, 6.721, 15.127], [0.654, 5.315, 15.092], [10.49, 9.207, 14.7], [2.055, 1.695, 16.962], [8.867, 10.222, 15.23], [2.694, 6.966, 13.32], [10.002, 5.319, 17.159], [10.029, 1.693, 17.047], [3.983, 6.04, 12.533], [4.596, 8.834, 17.041], [0.711, 2.168, 15.549], [1.261, 5.878, 13.171], [9.844, 7.028, 15.214]]}, "structure_after_r2SCAN": {"cell_angstrom": [10.5, 10.5, 28.0], "elements": "O O O O Si O O Si O O O Si O O Si O O Si O O O O O O O O O O Si O Si O Si O O Si O Si O O O O Si O Si O O Si O O Si Si Si O O Si O O O O O Si Si O Si Si O Si Si Si O O O O O O O O O O O Hf Hf O Hf Hf O O O O O O O O O O O O O Hf O Hf O Hf O O O Hf O O O O Hf O O O O O Hf O Hf O Hf Hf Hf Hf Hf Hf Hf Hf O O O Hf Hf O O Hf O O O Hf O Hf O Pa Pa O O Ti O O O O Ti O O", "tags": "1011110101001111001100110100100110001000100101010101011100000001010010011121111122212121112221212222221212111222111122121121111121221222222211121111111111111", "positions_angstrom": [[1.327, 1.942, 9.931], [8.316, 8.392, 5.465], [5.166, 3.935, 11.586], [1.56, 0.356, 12.013], [1.545, 1.916, 11.543], [8.822, 4.626, 12.256], [6.318, 6.711, 5.286], [4.53, 2.5, 11.502], [1.421, 1.264, 5.54], [6.566, 0.477, 10.146], [6.534, 1.057, 5.965], [5.37, 5.598, 5.978], [4.12, 9.77, 10.253], [4.277, 5.25, 9.708], [8.586, 8.883, 11.507], [0.199, 2.686, 12.115], [9.181, 1.003, 5.606], [1.27, 0.757, 8.837], [7.736, 10.064, 12.231], [8.159, 2.079, 11.654], [0.269, 9.429, 5.741], [5.67, 9.144, 5.773], [8.418, 7.42, 12.301], [3.246, 7.543, 8.945], [2.613, 5.385, 7.581], [6.632, 5.791, 11.262], [7.86, 4.992, 8.142], [8.038, 2.604, 7.323], [4.959, 5.602, 11.197], [3.978, 0.631, 5.741], [2.709, 4.539, 6.197], [9.07, 6.133, 10.136], [3.667, 8.218, 10.367], [3.137, 3.019, 6.494], [5.168, 0.045, 8.039], [8.206, 8.943, 8.365], [1.072, 9.867, 9.644], [0.126, 0.5, 6.124], [1.202, 4.577, 5.605], [2.591, 0.856, 7.91], [2.963, 2.515, 12.041], [9.595, 8.329, 7.787], [6.825, 8.054, 6.048], [4.827, 7.356, 11.016], [2.78, 1.459, 6.409], [4.408, 1.849, 9.996], [8.992, 4.563, 5.803], [8.173, 5.956, 11.499], [10.44, 6.802, 5.812], [5.612, 1.478, 12.304], [10.389, 5.257, 6.286], [1.178, 9.498, 11.22], [3.793, 6.082, 8.422], [10.193, 9.072, 11.785], [9.432, 3.609, 9.906], [7.008, 0.932, 11.636], [3.939, 5.173, 5.309], [8.042, 10.459, 7.8], [7.034, 8.044, 7.677], [0.086, 0.824, 7.736], [4.993, 6.322, 7.379], [9.786, 8.22, 6.171], [7.77, 4.099, 6.793], [8.225, 8.82, 9.961], [9.235, 4.966, 9.012], [5.039, 0.415, 9.58], [6.305, 4.276, 6.134], [5.329, 0.082, 6.416], [9.275, 3.236, 11.479], [7.97, 1.132, 6.688], [10.423, 5.112, 7.92], [2.288, 8.309, 11.336], [7.145, 4.265, 16.83], [1.524, 2.502, 18.555], [5.334, 6.039, 22.525], [6.762, 2.552, 18.655], [0.34, -0.282, 14.452], [9.47, 2.483, 18.888], [4.23, -0.947, 18.928], [4.178, 0.793, 16.937], [8.096, 0.788, 20.763], [1.376, 7.785, 22.152], [3.962, -0.964, 21.052], [1.703, 2.528, 15.195], [9.21, 2.538, 21.052], [5.622, 4.27, 18.393], [5.374, 4.283, 20.569], [4.214, 2.522, 18.869], [7.142, 7.694, 16.931], [6.788, 5.962, 18.652], [7.776, 6.034, 22.578], [2.524, -0.964, 22.576], [2.847, 4.286, 20.764], [1.685, 4.386, 16.893], [0.083, 6.038, 22.524], [9.609, 2.557, 15.083], [5.334, 2.535, 22.527], [0.126, 7.784, 20.567], [2.524, 2.535, 22.58], [1.376, 4.285, 22.152], [7.775, -0.965, 22.576], [6.628, 7.785, 22.153], [1.805, 7.874, 16.897], [1.376, 0.784, 22.152], [1.548, 6.078, 18.674], [0.124, 4.286, 20.566], [9.493, 6.076, 18.833], [0.426, 7.819, 18.454], [4.258, 6.021, 18.85], [2.847, 0.787, 20.763], [8.098, 7.785, 20.763], [8.095, 4.287, 20.762], [8.276, 5.991, 17.159], [1.563, -0.959, 18.805], [1.216, 7.728, 13.822], [9.675, 7.952, 16.87], [7.775, 2.537, 22.579], [5.374, 0.778, 20.57], [2.985, 6.108, 17.139], [0.124, 0.777, 20.568], [2.962, 2.553, 17.105], [6.7, -0.972, 18.602], [6.627, 0.784, 22.154], [5.682, 7.718, 18.428], [3.016, -0.997, 17.346], [0.445, 4.317, 18.528], [0.386, 0.728, 18.526], [8.239, 2.534, 17.21], [3.961, 2.537, 21.056], [8.161, -0.988, 17.154], [2.524, 6.035, 22.577], [5.375, 7.784, 20.569], [9.466, -0.935, 18.876], [9.212, -0.963, 21.05], [6.627, 4.286, 22.154], [2.847, 7.786, 20.762], [0.084, 2.538, 22.522], [3.962, 6.038, 21.053], [5.334, -0.963, 22.525], [0.083, -0.964, 22.524], [7.111, 0.831, 16.887], [5.626, 0.815, 18.402], [4.205, 4.218, 16.928], [9.212, 6.036, 21.05], [2.634, 5.841, 15.105], [0.372, 4.317, 14.961], [9.924, 8.201, 14.494], [1.668, 0.596, 16.822], [8.368, 9.243, 15.079], [2.421, 6.267, 13.392], [9.649, 4.241, 17.01], [9.642, 0.759, 16.902], [3.852, 5.764, 12.483], [4.294, 7.835, 16.954], [0.374, 1.144, 15.424], [1.096, 5.052, 13.155], [9.468, 5.997, 15.152]]}, "run_times": ["melt and quench of 2 cells with the learned potential PET-MAD, 64 runs (157 atoms): 2,881 to 5,072 s each on 4 vCPUs (AMD EPYC, Intel Xeon).", "r²SCAN relaxation, 128 runs (157 atoms): 194 to 1,286 s each on 16 vCPUs (AMD EPYC, Intel Xeon).", "HSE06 single point, 4 runs (157 atoms): 409 to 692 s each on 16 vCPUs (AMD EPYC)."]}